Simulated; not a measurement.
{"formula": "Sc3Al3C2O5", "space_group": "P6_3/mmc", "property": "spin–orbit splittings at the band edges", "method": {"name": "r²SCAN with spin–orbit coupling", "program": "dft", "known_error": "In our tests on 11 semiconductors with no atom heavier than tellurium, r²SCAN's split-off energies were typically 5% under the measured ones (in Carrier and Wei, arXiv:cond-mat/0403409), while its gaps are usually too narrow, and its spin splittings have had only one test against measurement (Sakano et al., arXiv:1205.3005)."}, "notes": ["The bands, and so the gap, were made self-consistent with spin–orbit coupling, with no atom moved.", "The crystal has an inversion, which with time reversal keeps every level twofold, so no band's spins are split."], "values": {"r²SCAN_gap_without_the_coupling_eV": 0.64, "r²SCAN_gap_with_the_coupling_eV": 0.63, "valence_top_at": "Γ", "conduction_bottom_at": "M", "valence_spin_splitting_meV": 0, "valence_spin_splitting_coefficient_α_eV_Å": 0, "conduction_spin_splitting_meV": 0, "conduction_spin_splitting_coefficient_α_eV_Å": 0}, "structure": {"cell": {"a": 3.253, "c": 31.527}, "sites": [["Sc", "2a", 0, 0, 0], ["Sc", "4f", "1/3", "2/3", 0.1596], ["Al", "2b", 0, 0, 0.25], ["Al", "4f", "1/3", "2/3", 0.5692], ["C", "4f", "1/3", "2/3", 0.0464], ["O", "2c", "1/3", "2/3", 0.25], ["O", "4e", 0, 0, 0.1912], ["O", "4f", "1/3", "2/3", 0.6277]], "relaxed_in": "r²SCAN", "starting_structure": "a calculated one from the Materials Project"}, "ground_state": {"method": "r²SCAN", "program": "dft", "energy_above_hull_meV_per_atom": 20, "magnetic_order": "none"}, "notes_on_the_results": {"notes": ["Without the coupling, neither edge is a threefold level that lies clear of the other bands, so no split-off energy is given.", "The remaining notes are on the crystal's structure and ground state.", "At its size, the gap in r²SCAN is typically 20 to 40% too narrow, by our tests, and can be under half the real one."]}, "run_times": {"this_property": ["r²SCAN+SOC single point with band energies (26 atoms, 64 k-points, with a search for the band edges over many further k-points): 19 s on 16 vCPUs (AMD EPYC)."]}}